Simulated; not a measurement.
{"formula": "BaTiNb2O8", "space_group": "C2/m", "property": "relaxed structure and formation energy", "method": {"name": "r²SCAN", "program": "dft", "known_error": "On oxides and halides in our tests, it missed measured formation enthalpies by 0.07 eV per atom and volumes by 1% on average. Its competing phases and elements may have used any of our builds. Put on one zero, their energies agreed within 0.13 meV per atom in nine of ten, but about one magnetic run in fifty ended in another state."}, "notes": ["A learned potential took the relaxation's first steps, and DFT finished it. No distortion of lower symmetry was looked for, except any that an order of spins or orbitals brings, so the crystal may be unstable against one.", "The hull is built from a list of measured and predicted phases of these elements, in the same method. Most of those were relaxed by a learned potential and then loosely by DFT, which in a few left the potential's cell as it was.", "In our tests the cohesive energies of 22 transition metals missed by 0.4 eV per atom on average, and a compound carries its elements' errors in proportion.", "A label such as O1 counts that element's sites, in the structure's order.", "The formation energy is relative to bcc Ba, ω-Ti (lower in r²SCAN than its usual form), bcc Nb and O₂ molecules.", "Our list of phases has no other structure of this formula, so none was compared.", "In a wide-gap oxide of Ti, V, Nb, Ta, Mo or W, the gap in r²SCAN is typically 0 to 15% below the measured edge of absorption, by our tests."], "values": {"formation_energy_eV_per_atom": -3.052, "energy_above_hull_meV_per_atom": 122, "cohesive_energy_eV_per_atom": 6.58, "band_gap_eV": 3.38, "gap_is_direct": false, "least_direct_gap_eV": 3.5, "density_g_per_cm3": 4.16, "volume_Å3_per_atom": 16.61, "magnetic_order": "none", "dimensions_of_bonding": 3, "is_polar": false, "nearest_neighbours_Å": {"Nb–O": 1.79, "Ti–O": 1.91, "Ba–O": 2.75}, "neighbours": {"Ba": "10 O (4 at 2.75, 2 at 2.80 and 4 at 3.46 Å) [2 more O at 4.06 Å]", "Ti": "6 O (2 at 1.91 and 4 at 1.97 Å) [TiO₆ octahedron]", "Nb": "4 O (1 at 1.79, 1 at 1.84 and 2 at 1.88 Å) [NbO₄ tetrahedron, angles 106 to 112°]", "O1": "1 Nb at 1.84 Å and 1 Ti at 1.91 Å (Nb–O–Ti 146°)", "O2": "1 Nb at 1.79 Å and 3 Ba (1 at 2.80 and 2 at 3.46 Å)", "O3": "1 Nb at 1.88 Å, 1 Ti at 1.97 Å (Nb–O–Ti 133°) and 1 Ba at 2.75 Å"}, "shortest_distances_of_other_pairs_Å": {"Ti–Nb": 3.54, "Ba–Ti": 3.8, "Ba–Nb": 3.85, "Nb–Nb": 3.97}, "lowest_mixture_of_other_formulas": [{"formula": "Ba2Ti3Nb4O18", "space_group": "P2_1/c", "share_of_atoms": 0.75, "formation_energy_eV_per_atom": -3.192, "structure_is_from": "the Materials Project"}, {"formula": "BaNb2O6", "space_group": "P2_1/c", "share_of_atoms": 0.25, "formation_energy_eV_per_atom": -3.121, "structure_is_from": "the Materials Project"}], "energy_above_that_mixture_meV_per_atom": 122}, "structure": {"cell": {"a": 8.95, "b": 5.871, "c": 7.594, "beta": 92.57}, "sites": [["Ba", "2a", 0, 0, 0], ["Ti", "2c", 0, 0, 0.5], ["Nb", "4i", 0.3693, 0, 0.7042], ["O", "4i", 0.2128, 0, 0.5383], ["O", "4i", 0.3032, 0, 0.9228], ["O", "8j", 0.0153, 0.2337, 0.3149]], "relaxed_in": "r²SCAN", "before_relaxation": {"source": "a calculated one from the Alexandria database", "space_group": "C2/m", "cell": {"a": 9.259, "b": 5.938, "c": 7.669, "beta": 91.16}, "sites": [["Ba", "2a", 0, 0, 0], ["Ti", "2c", 0, 0, 0.5], ["Nb", "4i", 0.3622, 0, 0.7051], ["O", "4i", 0.2056, 0, 0.5478], ["O", "4i", 0.2968, 0, 0.9265], ["O", "8j", 0.024, 0.233, 0.3158]]}}, "notes_on_the_results": {"notes": ["Through its 10 O, Ba shares edges with 6 Ba, 2 Ti and 4 Nb, and corners with 2 Nb. Through its 6 O, Ti shares edges with 2 Ba, and corners with 6 Nb. Through its 4 O, Nb shares edges with 2 Ba, and corners with 1 Ba and 3 Ti.", "No moments survive from a start with parallel spins.", "The band gap is indirect, from the zone-boundary point k = (1, 0, 0) to Γ. The least direct gap lies at the zone-boundary point k = (0, 0, 0.5). Here k is in the reciprocal axes of the conventional cell."]}, "run_times": {"relaxation_and_ground_state": ["The learned potential PET-MAD, first guess at the structure, which DFT may not use (12 atoms): 15 s on 4 vCPUs (AMD EPYC).", "r²SCAN single point, 2 runs (12 atoms): 12 s (48 k-points, spin-polarised) and 16 s (196 k-points) on 4 vCPUs (AMD EPYC).", "r²SCAN relaxation (12 atoms, 48 k-points, 6 steps): 14 s on 4 vCPUs (AMD EPYC).", "r²SCAN single point with band energies (12 atoms, 48 k-points, bands at 104 k-points): 8 s on 16 vCPUs (AMD EPYC).", "r²SCAN single point with band energies (12 atoms, 48 k-points, bands at 37 k-points): 11 s on 4 vCPUs (AMD EPYC).", "Together these used 6.7 vCPU-minutes."]}}